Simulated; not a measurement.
{"formula": "Zr2InC", "space_group": "P6_3/mmc", "property": "relaxed structure and ground state", "method": {"name": "rVV10", "program": "VASP 6.6.1", "in_general": "The crystal is relaxed with density functional theory in VASP, a plane-wave PAW code, using rVV10, a nonlocal van der Waals functional, with spin. DFT starts from a learned potential's guess (PET-MAD or PET-OMat) where that lies near the starting structure, and from the starting structure too where the guess goes far. A few collinear magnetic orders are tried wherever a moment survives, and the relaxation keeps the starting symmetry unless such an order lowers it. All this is at 0 K, for perfectly ordered crystals, without zero-point energy, spin–orbit coupling or a Hubbard U. VASP gives the energies, forces and stresses, and our own optimiser moves the atoms and the cell, with the stress corrected for the finite cutoff."}, "values": {"volume_Å3_per_atom": 18.8, "density_g_per_cm3": 6.83, "formation_energy_eV_per_atom": -0.663, "band_gap_eV": 0.0, "magnetic_order": "none"}, "structure": {"cell": {"a": 3.386, "c": 15.153}, "sites": [["Zr", "4f", "1/3", "2/3", 0.5822], ["In", "2c", "1/3", "2/3", 0.25], ["C", "2a", 0, 0, 0]], "relaxed_in": "rVV10", "starting_structure": "a calculated one from the Materials Project", "before_relaxation": {"space_group": "P6_3/mmc", "cell": {"a": 3.363, "c": 15.034}, "sites": [["Zr", "4f", "1/3", "2/3", 0.5823], ["In", "2c", "1/3", "2/3", 0.25], ["C", "2a", 0, 0, 0]]}}, "notes_on_the_results": {"notes": ["Relaxed Zr₂InC: space group P6_3/mmc, 8 atoms in the primitive cell, 18.80 Å³ per atom, 6.83 g/cm³", "Neighbours: Zr has 3 C at 2.32 Å, 9 Zr (3 at 3.17 and 6 at 3.39 Å) and 3 In at 3.21 Å. In has 6 Zr at 3.21 Å and 6 In at 3.39 Å [anticuboctahedron]. C has 6 Zr at 2.32 Å [CZr₆ octahedron, angles 86 to 94°].", "Formation energy: −0.663 eV per atom, from hcp Zr (space group P6_3/mmc), fcc In (space group Fm-3m, not its usual form) and graphite (space group P6_3/mmc).", "Magnetism: no moments. No lower state came from starting with parallel spins.", "Band gap (rVV10): none, so it is a metal. Its electrons could fill whole bands, but these overlap the next by at least 1.80 eV. The density of states at the Fermi level, averaged over about 0.1 eV, is 0.29 per eV per atom."]}, "run_times": {"this_calculation": ["VASP, rVV10 single point, 4 runs (8 atoms): from 41 s (300 k-points, light settings) to 85 s (432 k-points) on 16 vCPUs, summing to 4.5 min.", "The learned potential PET-OMat, finite-difference Hessian to precondition DFT's relaxation (8 atoms): 15 s on 4 vCPUs (AMD EPYC).", "VASP, rVV10 relaxation (8 atoms, 162 k-points, 4 steps): 3.6 min on 16 vCPUs (AMD EPYC).", "VASP, rVV10 single point with band energies (8 atoms, 432 k-points, bands at 96 k-points): 3.4 min on 16 vCPUs (AMD EPYC).", "Together these used 3.1 vCPU-hours."]}}